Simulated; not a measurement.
{"formula": "V3GaC2", "space_group": "P6_3/mmc", "property": "optical response and colour of a metal", "method": {"name": "r²SCAN", "program": "dft", "known_error": "In our tests on 21 metals, its reflectance near 633 nm missed the measured one by 4 percentage points in the median, but by 19 to 28 in copper, TiN and AuAl₂, and in an earlier test by 38 in VN."}, "notes": ["The spectrum is that of independent particles, without local fields or spin–orbit coupling. The free electrons' damping isn't calculated, but taken as 0.1 eV. The transitions between bands are smeared by 0.1 eV, and their lifetimes, which would smooth peaks and dips, are left out.", "A reflectance is a flat surface's at normal incidence, and the colour is that of its mirror reflection in daylight. They and ε are means over polarisations. The film is free-standing and has that mean ε, and the sunlight is AM1.5G. The sphere is far smaller than the wavelength, and a value for a range is a mean over photon energy. The dip is the lowest clear local minimum from 390 to 750 nm, and its place is only rough.", "The lowest plasmon is taken as the first energy at which ε₁ rises through zero with an ε₂ under 2, or under 5 if that zero is sharp. The strongest peak of energy loss can lie far higher. Over 8 eV ε₁ often grazes zero, so the plasmon can be many eV wide, and another zero could have counted. Its energy hasn't been tested against measurement."], "structure": {"cell": {"a": 2.919, "c": 17.603}, "sites": [["V", "2a", 0, 0, 0], ["V", "4f", "1/3", "2/3", 0.1303], ["Ga", "2b", 0, 0, 0.25], ["C", "4f", "1/3", "2/3", 0.57]], "relaxed_in": "r²SCAN", "starting_structure": "a calculated one, made by putting other elements into a structure from the Materials Project or the Crystallography Open Database and relaxing it with the learned potential PET-OMat"}, "values": {"unscreened_plasma_energy_of_free_electrons_eV": 3.54, "least_unscreened_plasma_energy_over_polarisations_eV": 1.88, "polarisation_of_plasmon_and_onset": "across c", "lowest_plasmon_eV": 13.34, "interband_onset_eV": null, "reflectance_percent": {"450 nm": 48, "550 nm": 48, "633 nm": 49, "650 nm": 52}, "permittivity_at_633_nm": {"ε1": 2.6, "ε2": 18}, "dip_in_reflectance": {"wavelength_nm": 480, "reflectance_percent": 45}, "interband_ε2": {"0.5 eV": 50, "0.75 eV": 39, "1 eV": 20, "1.25 eV": 27, "1.5 eV": 31, "2 eV": 17, "3 eV": 22, "5 eV": 13}, "colour_CIELAB": {"L*": 75, "a*": 1, "b*": 0, "C*": 1}, "sunlight_absorbed_by_an_opaque_piece_percent": 46, "daylight_through_a_10_nm_film_percent": 25, "width_of_hyperbolic_range_eV": 0.0, "absorption_of_a_small_sphere_in_water_um2_per_um3": {"400 to 700 nm": 11, "700 to 1350 nm": 4.6}, "mean_interband_ε2_from_800_to_2500_nm": 33}, "ground_state": {"method": "r²SCAN", "program": "dft", "energy_above_hull_meV_per_atom": 0, "magnetic_order": "none"}, "notes_on_the_results": {"notes": ["The free electrons' plasma energy is 3.54 eV (4.1 across c and 1.9 along c). The plasmon is given for light polarised across c, where the crystal conducts best. That polarisation's ε₁ first rises through zero at 1.06 eV, but with an ε₂ of 21 that is too damped to count as a plasmon. The lowest zero that is sharp, or has little loss, is the plasmon at 13.34 eV.", "Up to 8 eV, the mean ε₂ of the transitions between bands has local peaks of 36 at 1.4 eV, 22 at 3.0 eV and 17 at 5.2 eV. For light polarised across c, the ε₂ of the transitions between bands is already over 1 at 0.3 eV, the lowest energy that is looked at, so no onset is given. A clear window, in which it stays under 1 just above the plasmon, is looked for only where the plasmon lies under 5 eV.", "At 633 nm, depending on the polarisation, it reflects 48% across c and 52% along c, a contrast of 4 points.", "Between 0.5 and 5 eV, a small sphere of it in water absorbs with its most prominent peak at 4.04 eV, where its cross-section for each volume is 32 μm² per μm³ and ε is 1.5 + 10i for the polarisation that absorbs most. The sphere's plasmon needs ε₁ near −3.5 and a small ε₂.", "From 0.3 eV, the lowest energy that is looked at, to 1.05 eV, ε₁ is negative for one polarisation and positive for another, and that is the widest of several such stretches. But to count as hyperbolic it has to be larger in size than ε₂ in both, and no such range is 0.05 eV wide. Within that stretch it comes nearest at 0.44 eV, where ε is −55 + 71i across c and 34 + 50i along c."]}, "run_times": {"this_property": ["r²SCAN single point with independent-particle optics (12 atoms, 675 k-points, 74 empty bands): 18 min on 4 vCPUs (AMD EPYC)."]}}